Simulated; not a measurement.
{"formula": "CaRhGa2", "space_group": "Pnma", "property": "electric field gradients and quadrupole couplings", "method": {"name": "r²SCAN", "program": "dft", "known_error": "In our tests on 74 crystals, 83 quadrupole couplings of various elements lay typically 10% from the measured ones, and within 25% four times in five, though small ones can be far off."}, "notes": ["The gradients are for atoms at rest. Vzz is the tensor's principal value of largest size. A coupling is the size of eQVzz/h, for the isotope's tabulated quadrupole moment Q (Stone, IAEA, INDC(NDS)-0833, 2021)."], "caution": "Some of these results are doubtful; see the notes after them.", "structure": {"cell": {"a": 7.454, "b": 6.837, "c": 5.877}, "sites": [["Ca", "4c", 0.036, 0.25, 0.1108], ["Rh", "4c", 0.3631, 0.25, 0.8486], ["Ga", "8d", 0.1585, 0.0566, 0.5885]], "relaxed_in": "r²SCAN", "starting_structure": "a calculated one from the Open Quantum Materials Database"}, "values": {"sites": {"Ca": {"Vzz_1e21_V_per_m2": 2.76, "asymmetry": 0.87, "isotope": "43Ca", "quadrupole_coupling_size_MHz": 2.72, "highest_NQR_line_MHz": 0.535}, "Rh": {"Vzz_1e21_V_per_m2": 3.96, "asymmetry": 0.86}, "Ga": {"Vzz_1e21_V_per_m2": 10.5, "asymmetry": 0.61, "Vzz_axis": "at 82° to its shortest bond (to Rh)", "isotope": "69Ga", "quadrupole_coupling_size_MHz": 43.4, "highest_NQR_line_MHz": 23.0}}}, "ground_state": {"method": "r²SCAN", "program": "dft", "energy_above_hull_meV_per_atom": 0, "magnetic_order": "none"}, "notes_on_the_results": {"notes": ["By Löwdin's projections, Ga's p orbital along the axis of Vzz holds 0.67 electrons, and the two across it 0.80 each on average. These counts move charge from anions to cations, so they compare only between sites with like neighbours, and to about 0.03 electron. In our tests an imbalance of under 0.2 electron followed the gradient poorly.", "At Ca and Rh, a coarser mesh of k-points may change the gradient by up to a quarter, or by 0.04 × 10²¹ V/m² where it is small.", "Where the asymmetry is near 1, Vzz's sign and axis say little."]}, "run_times": {"this_property": ["r²SCAN single point with electric field gradients, 2 runs (16 atoms): 16 s (300 k-points) and 22 s (630 k-points) on 16 vCPUs (AMD EPYC).", "r²SCAN single point (16 atoms, 300 k-points): 20 s on 16 vCPUs (AMD EPYC).", "Together these used 15 vCPU-minutes."]}}